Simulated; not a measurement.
{"series": "Ions by the loss of X from Hf(NMe2)2X2, in the gas", "what_changes": "the ligand X", "about": "These values are gathered from the members' own records, and the series may have further members that aren't given here. A pair of members is compared in the methods that have both. The methods disagree on it if two put it in opposite orders, each by more than any stated margin, and it's otherwise too close to tell if one is within that margin. Signs are counted likewise. A percentage is null where the mean size is within the margin. Agreement between methods doesn't show that they're right.", "quantities": [{"quantity": "the threshold at 0 K of dissociative attachment, with the electron on what is lost, in eV", "methods_and_checks": ["A threshold is the least energy that an electron has to bring for the parts at rest, with no barrier or resonance calculated, and a negative one means that the step gives out energy. Single points in PySCF, in a triple-zeta basis with diffuse functions (quadruple zeta for CCSD(T)), on ωB97X-D3(BJ) structures, with a shared spin–orbit shift and, unless the value is vertical, zero-point energy. A member may never have been made. Each ion has the lowest form that any start reached. Other isomers weren't searched for, and may lie lower. Thresholds of attachment aren't checked against measurements."], "members": [{"member": "e⁻ + HfF2(NMe2)2 → HfF(NMe2)2 + F⁻ (X = F)", "ωB97M-V": 3.67, "PBE0-D3(BJ)": 3.56, "r²SCAN-D4": 3.62, "B2GP-PLYP-D3(BJ)": 3.62}, {"member": "e⁻ + HfCl2(NMe2)2 → HfCl(NMe2)2 + Cl⁻ (X = Cl)", "ωB97M-V": 1.94, "PBE0-D3(BJ)": 1.89, "r²SCAN-D4": 1.89, "B2GP-PLYP-D3(BJ)": 2.02}, {"member": "e⁻ + Hf(NH2)2(NMe2)2 → Hf(NH2)(NMe2)2 + NH2⁻ (X = NH2, amido)", "ωB97M-V": 3.98, "PBE0-D3(BJ)": 3.88, "r²SCAN-D4": 3.83, "B2GP-PLYP-D3(BJ)": 3.95}, {"member": "e⁻ + Hf(NMe2)2(OH)2 → Hf(NMe2)2(OH) + OH⁻ (X = OH, hydroxo)", "ωB97M-V": 4.06, "PBE0-D3(BJ)": 3.95, "r²SCAN-D4": 3.93, "B2GP-PLYP-D3(BJ)": 4.0}], "agreement": {"margin": 0.05, "all methods": {"on_each_member's_sign": {"agree": 4, "disagree": 0}, "on_each_pair's_order": {"agree": 5, "disagree": 0, "too_close_to_tell": 1}}, "PBE0-D3(BJ) against ωB97M-V": {"on_each_member's_sign": {"agree": 4, "disagree": 0}, "on_each_pair's_order": {"agree": 6, "disagree": 0}, "mean_difference": -0.0925, "mean_absolute_difference_as_percent_of_the_mean_size": 2.7, "mean_absolute_difference_in_changes_between_members_as_percent_of_their_mean_size": 2.8}, "r²SCAN-D4 against ωB97M-V": {"on_each_member's_sign": {"agree": 4, "disagree": 0}, "on_each_pair's_order": {"agree": 6, "disagree": 0}, "mean_difference": -0.095, "mean_absolute_difference_as_percent_of_the_mean_size": 2.8, "mean_absolute_difference_in_changes_between_members_as_percent_of_their_mean_size": 5.7}, "B2GP-PLYP-D3(BJ) against ωB97M-V": {"on_each_member's_sign": {"agree": 4, "disagree": 0}, "on_each_pair's_order": {"agree": 5, "disagree": 0, "too_close_to_tell": 1}, "mean_difference": -0.015, "mean_absolute_difference_as_percent_of_the_mean_size": 1.6, "mean_absolute_difference_in_changes_between_members_as_percent_of_their_mean_size": 6.6}}}, {"quantity": "the threshold at 0 K of dissociative ionisation, in eV", "methods_and_checks": ["A threshold is the least energy that an electron has to bring for the parts at rest, with no barrier or resonance calculated, and a negative one means that the step gives out energy. Single points in PySCF, in a triple-zeta basis with diffuse functions (quadruple zeta for CCSD(T)), on ωB97X-D3(BJ) structures, with a shared spin–orbit shift and, unless the value is vertical, zero-point energy. A member may never have been made. Each ion has the lowest form that any start reached. Other isomers weren't searched for, and may lie lower. The check that follows covers only the members that are marked as within it. On 16 measured thresholds of dissociative ionisation (of halomethanes, three hydrides and three carbonyls), ωB97M-V is off by a mean of 0.25 eV (2.1%), which passes the limit of 3% that was set beforehand, as do its trends."], "members": [{"member": "e⁻ + HfF2(NMe2)2 → HfF(NMe2)2⁺ + F + 2 e⁻ (X = F)", "ωB97M-V": 12.96, "PBE0-D3(BJ)": 12.76, "r²SCAN-D4": 12.92, "B2GP-PLYP-D3(BJ)": 12.89}, {"member": "e⁻ + HfCl2(NMe2)2 → HfCl(NMe2)2⁺ + Cl + 2 e⁻ (X = Cl)", "ωB97M-V": 11.49, "PBE0-D3(BJ)": 11.38, "r²SCAN-D4": 11.45, "B2GP-PLYP-D3(BJ)": 11.44}, {"member": "e⁻ + Hf(NH2)2(NMe2)2 → Hf(NH2)(NMe2)2⁺ + NH2 + 2 e⁻ (X = NH2, amido)", "ωB97M-V": 10.06, "PBE0-D3(BJ)": 9.85, "r²SCAN-D4": 9.83, "B2GP-PLYP-D3(BJ)": 9.96}, {"member": "e⁻ + Hf(NMe2)2(OH)2 → Hf(NMe2)2(OH)⁺ + OH + 2 e⁻ (X = OH, hydroxo)", "ωB97M-V": 11.31, "PBE0-D3(BJ)": 11.1, "r²SCAN-D4": 11.14, "B2GP-PLYP-D3(BJ)": 11.26}], "agreement": {"margin": 0.05, "all methods": {"on_each_member's_sign": {"agree": 4, "disagree": 0}, "on_each_pair's_order": {"agree": 6, "disagree": 0}}, "PBE0-D3(BJ) against ωB97M-V": {"on_each_member's_sign": {"agree": 4, "disagree": 0}, "on_each_pair's_order": {"agree": 6, "disagree": 0}, "mean_difference": -0.183, "mean_absolute_difference_as_percent_of_the_mean_size": 1.6, "mean_absolute_difference_in_changes_between_members_as_percent_of_their_mean_size": 3.5}, "r²SCAN-D4 against ωB97M-V": {"on_each_member's_sign": {"agree": 4, "disagree": 0}, "on_each_pair's_order": {"agree": 6, "disagree": 0}, "mean_difference": -0.12, "mean_absolute_difference_as_percent_of_the_mean_size": 1.0, "mean_absolute_difference_in_changes_between_members_as_percent_of_their_mean_size": 7.9}, "B2GP-PLYP-D3(BJ) against ωB97M-V": {"on_each_member's_sign": {"agree": 4, "disagree": 0}, "on_each_pair's_order": {"agree": 6, "disagree": 0}, "mean_difference": -0.0675, "mean_absolute_difference_as_percent_of_the_mean_size": 0.6, "mean_absolute_difference_in_changes_between_members_as_percent_of_their_mean_size": 1.9}}}, {"quantity": "the threshold at 0 K of dissociative attachment, with the electron on what remains, in eV", "methods_and_checks": ["A threshold is the least energy that an electron has to bring for the parts at rest, with no barrier or resonance calculated, and a negative one means that the step gives out energy. Single points in PySCF, in a triple-zeta basis with diffuse functions (quadruple zeta for CCSD(T)), on ωB97X-D3(BJ) structures, with a shared spin–orbit shift and, unless the value is vertical, zero-point energy. A member may never have been made. Each ion has the lowest form that any start reached. Other isomers weren't searched for, and may lie lower. Thresholds of attachment aren't checked against measurements."], "members": [{"member": "e⁻ + HfF2(NMe2)2 → HfF(NMe2)2⁻ + F (X = F)", "ωB97M-V": 6.64, "PBE0-D3(BJ)": 6.49, "r²SCAN-D4": 6.67, "B2GP-PLYP-D3(BJ)": 6.57}, {"member": "e⁻ + HfCl2(NMe2)2 → HfCl(NMe2)2⁻ + Cl (X = Cl)", "ωB97M-V": 5.07, "PBE0-D3(BJ)": 5.05, "r²SCAN-D4": 5.16, "B2GP-PLYP-D3(BJ)": 5.05}, {"member": "e⁻ + Hf(NH2)2(NMe2)2 → Hf(NH2)(NMe2)2⁻ + NH2 (X = NH2, amido)", "ωB97M-V": 4.48, "PBE0-D3(BJ)": 4.32, "r²SCAN-D4": 4.3, "B2GP-PLYP-D3(BJ)": 4.34}, {"member": "e⁻ + Hf(NMe2)2(OH)2 → Hf(NMe2)2(OH)⁻ + OH (X = OH, hydroxo)", "ωB97M-V": 5.5, "PBE0-D3(BJ)": 5.3, "r²SCAN-D4": 5.36, "B2GP-PLYP-D3(BJ)": 5.45}], "agreement": {"margin": 0.05, "all methods": {"on_each_member's_sign": {"agree": 4, "disagree": 0}, "on_each_pair's_order": {"agree": 6, "disagree": 0}}, "PBE0-D3(BJ) against ωB97M-V": {"on_each_member's_sign": {"agree": 4, "disagree": 0}, "on_each_pair's_order": {"agree": 6, "disagree": 0}, "mean_difference": -0.133, "mean_absolute_difference_as_percent_of_the_mean_size": 2.4, "mean_absolute_difference_in_changes_between_members_as_percent_of_their_mean_size": 8.0}, "r²SCAN-D4 against ωB97M-V": {"on_each_member's_sign": {"agree": 4, "disagree": 0}, "on_each_pair's_order": {"agree": 6, "disagree": 0}, "mean_difference": -0.05, "mean_absolute_difference_as_percent_of_the_mean_size": 2.0, "mean_absolute_difference_in_changes_between_members_as_percent_of_their_mean_size": 14.2}, "B2GP-PLYP-D3(BJ) against ωB97M-V": {"on_each_member's_sign": {"agree": 4, "disagree": 0}, "on_each_pair's_order": {"agree": 6, "disagree": 0}, "mean_difference": -0.07, "mean_absolute_difference_as_percent_of_the_mean_size": 1.3, "mean_absolute_difference_in_changes_between_members_as_percent_of_their_mean_size": 5.5}}}]}